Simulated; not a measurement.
{"formula": "DyFe4Si2", "space_group": "Pnnm", "property": "magnetic ground state among collinear orders", "method": {"name": "r²SCAN", "program": "our DFT code", "known_error": "On metals of V to Ni other than oxides and halides in our tests, it told rightly whether a magnet has a net moment or is an antiferromagnet in 82 of 96, made strong magnets' net moments 14% too large on average, and gave moments to 13 of 22 that have no magnetic order. Its competing phases and elements may have used one too. Put on one zero, their energies agreed within 0.13 meV per atom in nine of ten, but about one magnetic run in fifty ended in another state."}, "notes": ["The moments are spins alone, and a site's is that within a sphere whose radius is about 0.4 of its atom's shortest bond.", "A label such as Fe1 counts that element's sites, in the structure's order.", "The polarisation is averaged over about 0.1 eV.", "Moments that are too large can reverse the polarisation's sign, as they do in iron.", "Dy is calculated as trivalent, with its 4f electrons held in the core, so their moment and levels are left out. Its PAW file is pslibrary's, regenerated with an added f projector that was set by agreement with VASP.", "r²SCAN puts the magnetic metals Cr, Fe and Co too low in energy beside many of their compounds, so one that has been made can seem unstable, most of all where that element is among its competing phases.", "In our tests r²SCAN made most magnetic metals' net moments too large, a few by over half. A weak moment can be several times too large, and even a large one may not be real."], "caution": "Some of these results are doubtful; see the notes after them.", "values": {"magnetic_order_without_4f_moments": "ferromagnetic", "kind_of_order_is_decided_in_this_method": false, "net_moment_without_4f_moments_μB_per_formula_unit": 9.14, "magnetisation_without_4f_moments_T": 1.07, "site_moments_without_4f_moments_μB": {"Dy": -0.1, "Fe1": 2.57, "Fe2": 2.35, "Si": -0.07}, "spin_polarisation_at_fermi_level_percent_without_4f_moments": 26, "list_of_orders_from_another_structure_or_filling": [{"order": "spins opposed in all of the Fe–Fe pairs at 2.51 Å, none at 2.58 Å, half at 2.65 Å and all at 4.38 Å", "energy_meV_per_magnetic_atom": -14.7}, {"order": "parallel spins", "energy_meV_per_magnetic_atom": 0}, {"order": "spins opposed in all of the Fe–Fe pairs at 2.51 Å, none at 2.58 Å, half at 2.65 Å and none at 4.38 Å", "energy_meV_per_magnetic_atom": 16.6}, {"order": "spins opposed in none of the Fe–Fe pairs at 2.51 Å, half at 2.58 Å, none at 2.65 Å and half at 4.38 Å", "energy_meV_per_magnetic_atom": 41}]}, "structure": {"cell": {"a": 6.508, "b": 7.614, "c": 4.002}, "sites": [["Dy", "2a", 0, 0, 0], ["Fe", "4g", 0.1474, 0.377, 0], ["Fe", "4g", 0.4428, 0.1517, 0], ["Si", "4g", 0.2457, 0.6843, 0]], "relaxed_in": "r²SCAN", "starting_structure": "a calculated one from the Materials Project"}, "ground_state": {"method": "r²SCAN", "program": "our DFT code", "energy_above_hull_meV_per_atom": 21}, "notes_on_the_results": {"notes": ["Opposed spins lay about as low or lower in the rougher runs, and that order may not have been relaxed in the structure by which parallel spins then gained, so the kind of order isn't decided.", "By their coarse meshes of k-points, the list's energies can be several meV off.", "The runs in the list of orders had another structure, spin state or filling of the orbitals than the ground state, so their energies don't measure the coupling of its spins.", "The crystal's relaxation began in space group P4_2/mnm with 14 atoms in the primitive cell, and didn't keep that symmetry.", "This is the lowest state found from 30 collinear starts. The list's distances and energies, per Fe, are from rougher runs with fewer k-points, on one structure from earlier in the search, far from the final one. With the two compared states relaxed and with the full k-points, the best other state lies 6.1 meV per Fe higher. The list leaves out further states, from +60 up.", "Parallel spins gain 49 meV per Fe by a distortion that changes the crystal's symmetry, to which an opposed order led, and the comparison allows for that."]}}